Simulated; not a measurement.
{"formula": "YSc2Se4", "space_group": "P2/m", "property": "Bader charges", "method": {"name": "r²SCAN, with Bader's analysis of the density", "program": "our DFT code", "known_error": "In our tests on over 100 crystals, our DFT code's and VASP's mean charges of an element differed by 0.01 e in the median, and by about 0.3 e at most, in perchlorates, where our DFT code's match a calculation with all the electrons."}, "notes": ["Sites are numbered by element in the order of the structure's list, and are given only where an element's atoms differ by 0.05 e or more.", "A Bader charge is not an oxidation state: in a salt it's usually smaller, and in an alloy it also counts how the atoms share the space.", "Our own script averages the atoms' charges, and gives any maximum of the density on a bond between two like atoms of a non-metal or metalloid to those atoms.", "Electrons between the atoms, as in an electride, count as an atom's unless the density has a maximum there."], "structure": {"cell": {"a": 6.673, "b": 3.916, "c": 6.878, "beta": 108.02}, "sites": [["Y", "1a", 0, 0, 0], ["Sc", "1f", 0, 0.5, 0.5], ["Sc", "1g", 0.5, 0, 0.5], ["Se", "2m", 0.2445, 0, 0.7328], ["Se", "2n", 0.2613, 0.5, 0.2587]], "relaxed_in": "r²SCAN", "starting_structure": "a calculated one from the Alexandria database"}, "values": {"mean_charges_e": {"Y": 1.87, "Sc": 1.74, "Se": -1.34}, "charges_of_unlike_sites_e": {"Se1": -1.28, "Se2": -1.39}, "mean_basin_volumes_Å3": {"Y": 15.3, "Sc": 11.0, "Se": 33.3}}, "ground_state": {"method": "r²SCAN", "program": "our DFT code", "energy_above_hull_meV_per_atom": 2, "magnetic_order": "none"}, "run_times": {"this_property": ["Our DFT code, r²SCAN single point with Bader charges (7 atoms, 490 k-points): 29 s on 4 vCPUs (AMD EPYC)."]}}